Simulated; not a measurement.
{"material": "amorphous Ge₆₁Si₃₉ oxide", "family": "optical oxide films and glasses", "design": {"base": "Ge", "second": "Si", "second_percent": 39, "third": null, "third_percent": 0, "fourth": null, "fourth_percent": 0}, "nominal_atomic_percent": {"Ge": 20.33, "O": 66.67, "Si": 13.0}, "method": "One cell of this glass, which learned potentials quenched from the melt and DFT then relaxed. One cell's values scatter about the glass's. Springs kept the hot anions from pairing. So fast a quench leaves more disorder than a real glass has, and the composition may really crystallise or unmix. VASP then calculated the cells in r²SCAN+rVV10 at one k-point, without spin. A cell counts as relaxed if no force is over 0.15 eV/Å. A learned potential proposes how the ions follow a strain or a field, and directions in which it slides are pinned. That can leave one cell's modulus a fifth too high. The moduli are Voigt's averages, an upper bound. Neighbours are counted within 1.32 times the cation's usual distance to its three nearest anions, and their means are over the cations. The mean bond length averages each kind of bond's median. The formation energy is from the elements' crystals and molecules, whose runs had their own cutoff and k-meshes, with no correction. The electrons' responses are plain r²SCAN's. The spectrum is of independent electrons on a finer mesh, with the empty bands raised by HSE06's shift. Tauc's line is fitted where α is 30,000 to 200,000 per cm, and no gap is given where it ends well below the cells' lowest transitions. The index is at 633 nm, from ε∞ in a finite field, with that spectrum's dispersion.", "check_against_measurements": {"summary": "Against measurements on dense films and bulk glasses of oxides and oxynitrides, this method's mean error, and its root-mean-square error in a change, were: density 1% low and 5% (45 cases); Young's modulus 18% low and 21% (29 cases); index 1% high and 3% (34 cases); dielectric constant κ 3% low and 37% (76 cases); Tauc gap 13% low and 23% (31 cases, and 1 with no value). Over amorphous materials of all sorts, they were 1% high and 2% for 50 bond lengths, and 1% high and 13% for 53 coordination numbers. No formation energy or thermal conductivity was compared.", "properties": {"density": {"bar": "met", "least_change_taken_as_resolved": "12%"}, "Young's modulus": {"bar": "missed, with an error in a change of 21% (23% among films), against a bar of 11% and 64% for predicting no change", "least_change_taken_as_resolved": "26%"}, "refractive index": {"bar": "missed, with an error in a change of 4.1% among films, against a bar of 3.5% and 19% for predicting no change", "least_change_taken_as_resolved": "7%"}, "dielectric constant κ": {"bar": "missed, with an error in a change of 37% (45% among films), against a bar of 15% and 90% for predicting no change", "least_change_taken_as_resolved": "57%"}, "Tauc gap": {"bar": "missed, with an error in a change of 23%, against a bar of 9% and 39% for predicting no change", "least_change_taken_as_resolved": "26%"}, "mean bond length": {"bar": "missed, with an error in a change of 2.7% among films, against a bar of 2% and 22% for predicting no change", "least_change_taken_as_resolved": "4%"}, "mean coordination number": {"bar": "missed, with an error in a change of 13% (15% among films), against a bar of 10% and 69% for predicting no change", "least_change_taken_as_resolved": "17%"}}}, "atoms_in_the_cell": {"Ge": 20, "O": 66, "Si": 13}, "density_g_per_cm3": 3.049, "youngs_modulus_gpa": 53.817, "mean_coordination": 4.0, "mean_bond_length_angstrom": 1.699, "formation_energy_ev_per_atom": -2.206, "bulk_modulus_gpa": 37.391, "shear_modulus_gpa": 21.354, "failures": [], "structure_from_the_learned_potential": {"cubic_cell_side_angstrom": 11.664, "positions_angstrom": {"Ge": [[11.376, 1.555, 0.908], [5.988, 3.52, 6.258], [6.477, 3.48, 9.257], [0.199, 1.371, 5.915], [8.9, 9.599, 4.515], [3.24, 8.792, 0.904], [9.02, 2.265, 5.342], [8.903, 0.362, 2.706], [8.475, 5.772, 9.291], [11.199, 3.102, 3.528], [7.547, 9.597, 9.861], [7.931, 7.093, 3.088], [6.075, 1.3, 3.158], [0.665, 10.244, 0.023], [2.934, 2.864, 5.427], [3.131, 0.052, 0.347], [2.853, 4.769, 1.154], [6.258, 0.518, 8.664], [11.511, 5.89, 8.632], [6.033, 10.814, 5.651]], "O": [[11.336, 9.766, 8.139], [3.805, 7.796, 2.186], [5.114, 5.579, 2.867], [0.355, 8.694, 5.898], [7.52, 2.669, 6.109], [1.619, 4.339, 0.028], [8.628, 7.264, 1.514], [0.598, 4.469, 9.353], [9.564, 3.396, 4.098], [5.951, 4.279, 7.805], [4.234, 1.095, 11.232], [6.303, 6.872, 0.173], [11.641, 1.522, 4.181], [11.616, 11.48, 1.036], [2.48, 2.594, 9.819], [7.698, 5.372, 3.29], [2.757, 8.046, 6.635], [4.346, 7.427, 4.653], [2.875, 4.54, 4.94], [8.712, 0.812, 4.416], [3.897, 10.387, 1.159], [4.014, 5.589, 0.178], [9.876, 5.32, 8.365], [2.226, 1.113, 1.455], [7.435, 6.585, 8.164], [7.219, 9.812, 4.896], [6.247, 8.764, 9.062], [1.479, 6.744, 4.719], [3.611, 3.374, 1.826], [0.111, 2.259, 10.985], [1.478, 8.916, 0.866], [9.368, 10.355, 2.976], [0.378, 4.447, 4.203], [11.255, 7.437, 9.442], [7.704, 4.398, 10.051], [7.22, 1.962, 8.839], [4.616, 9.804, 5.86], [2.118, 5.582, 2.502], [9.713, 1.439, 1.595], [6.364, 7.883, 3.031], [2.73, 1.952, 3.948], [6.967, 11.227, 9.948], [4.493, 2.583, 6.156], [4.594, 1.058, 2.314], [0.142, 2.96, 1.904], [3.958, 8.11, 11.133], [5.74, 0.596, 4.72], [1.979, 11.07, 10.844], [5.023, 3.288, 10.193], [11.01, 9.67, 10.753], [6.617, 11.316, 7.211], [4.576, 1.1, 8.714], [0.483, 11.367, 6.284], [9.838, 10.093, 5.894], [7.241, 0.497, 2.167], [9.053, 9.164, 9.075], [5.25, 7.466, 7.058], [5.951, 4.828, 5.151], [0.764, 6.321, 7.212], [10.307, 1.982, 6.531], [5.134, 6.428, 9.537], [7.706, 9.073, 11.512], [1.599, 2.316, 6.437], [8.749, 6.794, 10.669], [8.998, 7.862, 4.233], [6.31, 3.062, 3.238]], "Si": [[1.331, 7.44, 6.161], [7.817, 7.478, 0.146], [1.736, 5.312, 4.056], [11.322, 9.991, 6.542], [3.25, 1.937, 2.43], [6.267, 4.652, 3.573], [4.908, 7.183, 3.175], [4.256, 8.22, 6.047], [6.002, 7.284, 8.447], [4.848, 6.742, 11.105], [10.646, 8.954, 9.35], [1.19, 3.411, 10.453], [4.007, 2.042, 9.943]]}}, "structure_relaxed_by_dft": {"cubic_cell_side_angstrom": 11.61, "positions_angstrom": {"Ge": [[11.349, 1.544, 0.926], [5.961, 3.537, 6.239], [6.429, 3.508, 9.242], [0.194, 1.369, 5.889], [8.867, 9.549, 4.527], [3.21, 8.726, 0.899], [8.956, 2.243, 5.336], [8.864, 0.345, 2.693], [8.447, 5.772, 9.25], [11.125, 3.105, 3.513], [7.522, 9.569, 9.814], [7.932, 7.049, 3.085], [6.039, 1.262, 3.122], [0.622, 10.156, 0.052], [2.909, 2.882, 5.399], [3.094, 0.037, 0.339], [2.85, 4.746, 1.133], [6.263, 0.545, 8.617], [11.462, 5.835, 8.55], [6.007, 10.774, 5.63]], "O": [[11.3, 9.769, 8.138], [3.788, 7.736, 2.178], [5.093, 5.534, 2.845], [0.302, 8.645, 5.891], [7.468, 2.642, 6.129], [1.635, 4.312, 11.598], [8.652, 7.265, 1.525], [0.597, 4.419, 9.272], [9.494, 3.399, 4.107], [5.911, 4.311, 7.781], [4.213, 1.047, 11.148], [6.319, 6.859, 0.186], [11.549, 1.507, 4.156], [11.531, 11.398, 1.068], [2.45, 2.535, 9.741], [7.695, 5.32, 3.209], [2.724, 8.016, 6.604], [4.331, 7.393, 4.635], [2.878, 4.555, 4.888], [8.596, 0.809, 4.394], [3.848, 10.326, 1.178], [4.04, 5.555, 0.189], [9.822, 5.265, 8.309], [2.176, 1.124, 1.424], [7.436, 6.597, 8.104], [7.176, 9.756, 4.87], [6.2, 8.735, 9.049], [1.461, 6.757, 4.648], [3.594, 3.356, 1.829], [0.1, 2.23, 10.933], [1.445, 8.815, 0.871], [9.362, 10.292, 2.988], [0.372, 4.433, 4.213], [11.216, 7.391, 9.344], [7.641, 4.438, 10.049], [7.202, 2.002, 8.824], [4.586, 9.772, 5.862], [2.071, 5.561, 2.452], [9.685, 1.461, 1.628], [6.359, 7.835, 3.012], [2.689, 1.942, 3.937], [6.966, 11.207, 9.911], [4.465, 2.602, 6.133], [4.546, 1.029, 2.282], [0.173, 2.964, 1.904], [3.953, 8.069, 11.073], [5.663, 0.591, 4.693], [1.931, 10.979, 10.797], [4.967, 3.277, 10.159], [10.907, 9.571, 10.737], [6.644, 11.282, 7.17], [4.573, 1.102, 8.635], [0.516, 11.312, 6.238], [9.776, 10.088, 5.911], [7.2, 0.449, 2.125], [9.002, 9.104, 8.991], [5.22, 7.429, 7.028], [5.99, 4.833, 5.114], [0.761, 6.249, 7.124], [10.243, 1.945, 6.526], [5.156, 6.377, 9.499], [7.71, 9.068, 11.472], [1.573, 2.343, 6.417], [8.761, 6.798, 10.619], [8.974, 7.802, 4.272], [6.289, 3.02, 3.223]], "Si": [[1.308, 7.409, 6.109], [7.832, 7.474, 0.161], [1.716, 5.311, 4.013], [11.269, 9.967, 6.538], [3.211, 1.92, 2.42], [6.264, 4.614, 3.531], [4.901, 7.137, 3.162], [4.227, 8.188, 6.024], [5.989, 7.261, 8.405], [4.867, 6.712, 11.062], [10.588, 8.901, 9.301], [1.178, 3.367, 10.379], [3.98, 2.014, 9.872]]}}, "run_times": ["melt and quench on the learned potential PET-MAD-S 1.6 (with VASP's single points, to correct its pressure), 6 runs (99 to 102 atoms): 4,999 to 11,145 s each on 4 vCPUs (AMD EPYC, Intel Xeon).", "r²SCAN+rVV10 relaxation in VASP, 6 runs (99 to 102 atoms): 774 to 1,447 s each on 16 vCPUs (AMD EPYC, Intel Xeon).", "r²SCAN response to a field in VASP, 4 runs (99 to 102 atoms): 2,429 to 3,544 s each on 16 vCPUs (AMD EPYC).", "r²SCAN+rVV10 force constants in VASP, 4 runs (99 to 102 atoms): 1,358 to 2,864 s each on 16 vCPUs (AMD EPYC).", "r²SCAN+rVV10 elastic constants in VASP, 6 runs (99 to 102 atoms): 1,777 to 3,150 s each on 16 vCPUs (AMD EPYC).", "HSE06 levels in VASP, 4 runs (99 to 102 atoms): 210 to 480 s each on 16 vCPUs (AMD EPYC).", "r²SCAN optical spectrum in VASP, 4 runs (99 to 102 atoms): 868 to 1,106 s each on 16 vCPUs (AMD EPYC)."]}